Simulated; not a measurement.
{"formula": "AuRhSe4", "space_group": "C2/m", "property": "orbital make-up of the electronic states", "method": {"name": "r²SCAN, with Löwdin's projections of the states", "program": "our DFT code", "known_error": "In our tests on 61 crystals, our DFT code and VASP agreed within 0.05 eV on a centre and 1 point on a share nine times in ten, but another choice of orbitals often changes a share by 10 to 60% of itself, and typically moves a centre by 0.1 eV, or by 0.3 for an early metal's d and 0.7 for a metal's p."}, "notes": ["Our DFT code projects the states on free atoms' orbitals, made orthogonal by Löwdin's method, and our own script averages over energy, so counts and shares are approximate.", "A shell's centre is the mean energy of the middle 80% of its filled states, over all its element's atoms, and its marks are the means around their 10% and 90% points. Its count includes its share of the bonds, so a formally empty shell has one too.", "Energies are from the Fermi level, and states are counted down to −12 eV, or −17 for Se 4p. A shell may have gaps between its marks, so its centre is a mean and needn't be a level. Weight in a distant band can pull a mark far out, and the centre too.", "Densities of states are of both spins, and are converged to about 5%, except beside narrow peaks and in dips. Those at the Fermi level are averaged over about 0.1 eV, so beside a steep edge they take in its tail.", "The rest of the states lies in shells that aren't named, such as most elements' outer s, or in no orbital, as between the atoms. Most metals' empty p shells aren't projected on, so their neighbours' counts and shares take in part of that weight.", "These states are calculated without spin–orbit coupling, which would split Au 5d and Se 4p."], "caution": "The crystal's structure or ground state is in some doubt; see the notes after the results.", "structure": {"cell": {"a": 11.681, "b": 3.732, "c": 6.963, "beta": 122.87}, "sites": [["Au", "2a", 0, 0, 0], ["Rh", "2d", 0, 0.5, 0.5], ["Se", "4i", 0.1129, 0, 0.7854], ["Se", "4i", 0.3384, 0, 0.6195]], "relaxed_in": "r²SCAN", "starting_structure": "a calculated one from the Alexandria database"}, "values": {"filled_shells": {"Au 5d": {"electrons_per_atom": 9.5, "centre_eV": -4.25, "lower_mark_eV": -5.8, "upper_mark_eV": -2.6}, "Rh 4d": {"electrons_per_atom": 7.9, "centre_eV": -2.88, "lower_mark_eV": -5.3, "upper_mark_eV": -1.1}, "Se 4p": {"electrons_per_atom": 4.2, "centre_eV": -3.79, "lower_mark_eV": -6.5, "upper_mark_eV": -1.1}}, "states_at_the_fermi_level_per_eV_per_atom": 0.1, "mean_states_per_eV_per_atom_in_ranges_from_the_fermi_level": {"−1.5 to 0 eV": 0.57, "−0.3 to 0 eV": 0.13, "0 to 0.3 eV": 0.19, "0 to 1.5 eV": 0.43}, "shares_at_the_fermi_level_percent": {"Se 4p": 72, "Rh 4d": 14, "Au 5d": 4, "the rest": 10}, "states_at_the_fermi_level_per_eV_per_atom_of_its_element": {"Au 5d": 0.027, "Rh 4d": 0.084, "Se 4p": 0.11}}, "ground_state": {"method": "r²SCAN", "program": "our DFT code", "energy_above_hull_meV_per_atom": 96, "magnetic_order": "none"}, "notes_on_the_results": {"notes": ["Within 1.5 eV of the Fermi level the density of states, per eV and atom and averaged over about 0.1 eV, is highest (1.21) at −1.20 eV. Within 1.5 eV of the Fermi level it is lowest (0.085) at −0.05 eV.", "The remaining notes are on the crystal's structure and ground state.", "The crystal lies 96 meV per atom above another structure of this formula, one built by analogy with a form of AuIrSe₄, in space group P2/m.", "The ground state's bands, in r²SCAN, touch or overlap only slightly, and that functional can close a real gap."]}, "run_times": {"this_property": ["Our DFT code, r²SCAN single point with density of states (6 atoms, 11×11×11 k-mesh, 20×20×20 k-mesh for the density of states): 85 s on 16 vCPUs (Intel Xeon)."]}}